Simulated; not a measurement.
{"formula": "Sr3Ga2As4", "space_group": "C2/c", "property": "phonon spectrum", "method": {"name": "harmonic phonons by finite displacements in r²SCAN+rVV10", "program": "The DFT code for the forces and phonopy 4.13 for the interpolation, with our own scripts for the force constants and sums", "known_error": "In our tests of r²SCAN on insulators without moments, the highest optical frequency at Γ, without any longitudinal shift, was typically 1.3% from the measured one (91 crystals) and the entropy at 298 K 1.2% (62), with nine in ten within about 6 and 4%, but one soft polar mode was 30% too low."}, "notes": ["The force constants are from frozen waves at 6 distinct wavevectors, on a superlattice that is at least 13 Å across.", "The LO–TO splitting is from Born charges and ε∞ found by perturbation theory with r²SCAN.", "The optical frequencies at Γ are without the shift of the longitudinal modes.", "The sums over the modes are given whether or not the crystal survives to each temperature, and leave out anharmonicity and thermal expansion.", "An instability between the calculated wavevectors could be missed, as could a weak one to a uniform strain.", "The Debye temperature is that of a Debye spectrum with the same mean frequency, and can lie far from the usual one, which rests on the sound waves.", "The dispersion's lines are in the reciprocal axes of the conventional cell, and run from Γ up to the wave that doubles the primitive cell. A point with * is interpolated, which is least sure for the lowest branches, and can make a real mode imaginary. At ζ = 0 the longitudinal modes have their shift for that direction.", "Wavevectors q are in the reciprocal axes of the conventional cell."], "caution": "The crystal's structure or ground state is in some doubt; see the notes after the results.", "values": {"has_imaginary_modes": false, "highest_frequency_cm-1": 256, "optical_frequencies_at_gamma_cm-1": [54, 65, 67, 69, 71, 73, 80, 80, 82, 85, 89, 96, 97, 100, 102, 106, 108, 111, 115, 116, 116, 116, 121, 123, 130, 134, 136, 139, 146, 150, 158, 159, 162, 167, 169, 175, 179, 187, 188, 190, 191, 202, 208, 216, 221, 224, 230, 233, 234, 235, 243], "highest_longitudinal_frequency_at_gamma_cm-1": 256, "frequencies_at_zone_boundary_cm-1": {"q = (1/2, 1/2, 0)": [41, 45, 49, 52, 57, 68, 71, 74, 78, 82, 82, 85, 92, 93, 96, 97, 98, 102, 102, 103, 105, 109, 115, 116, 121, 122, 125, 125, 126, 132, 132, 140, 151, 158, 159, 164, 166, 174, 184, 184, 185, 187, 189, 194, 208, 208, 221, 224, 228, 230, 234, 237, 243, 250], "q = (1, 0, 0)": [43, 48, 51, 53, 63, 64, 66, 70, 74, 79, 80, 81, 83, 89, 94, 95, 100, 101, 104, 109, 113, 114, 114, 122, 125, 126, 127, 131, 131, 132, 133, 145, 146, 158, 163, 164, 168, 172, 176, 179, 182, 183, 191, 197, 207, 212, 217, 225, 229, 230, 234, 235, 240, 246], "q = (0, 0, 1/2)": [49, 49, 50, 50, 55, 55, 72, 72, 75, 75, 81, 81, 96, 96, 96, 96, 103, 103, 106, 106, 110, 110, 117, 117, 117, 117, 127, 127, 129, 129, 147, 147, 158, 158, 163, 163, 169, 169, 180, 180, 182, 182, 193, 193, 208, 208, 215, 215, 233, 233, 235, 235, 246, 246], "q = (1/2, 1/2, 1/2)": [51, 54, 56, 62, 63, 64, 68, 74, 76, 80, 80, 85, 90, 90, 92, 99, 103, 104, 107, 109, 113, 113, 114, 115, 119, 123, 124, 126, 130, 130, 133, 138, 153, 154, 159, 164, 165, 169, 182, 184, 185, 188, 189, 193, 205, 214, 219, 225, 226, 227, 236, 240, 245, 246], "q = (1, 0, 1/2)": [54, 54, 64, 64, 67, 67, 70, 70, 79, 79, 80, 80, 82, 82, 93, 93, 97, 97, 106, 106, 111, 111, 117, 117, 125, 125, 128, 128, 139, 139, 141, 141, 153, 153, 161, 161, 166, 166, 180, 180, 186, 186, 191, 191, 211, 211, 222, 222, 230, 230, 236, 236, 242, 242]}, "dispersion_cm-1": {"(ζ, 0, 0)": {"ζ = 0": [0, 0, 0, 54, 65, 68, 69, 71, 73, 80, 80, 82, 85, 89, 96, 97, 100, 103, 106, 108, 112, 115, 116, 116, 120, 121, 127, 130, 134, 136, 139, 146, 150, 158, 159, 167, 169, 175, 179, 180, 187, 188, 190, 191, 203, 208, 221, 224, 228, 230, 235, 235, 243, 244], "ζ = 1/2*": [27, 30, 51, 55, 59, 64, 70, 70, 71, 76, 77, 80, 83, 92, 96, 99, 101, 101, 103, 109, 109, 112, 117, 118, 119, 126, 128, 130, 131, 138, 138, 148, 148, 158, 161, 165, 169, 172, 175, 179, 184, 185, 190, 196, 208, 208, 218, 227, 228, 231, 234, 234, 242, 244], "ζ = 1": [43, 48, 51, 53, 63, 64, 66, 70, 74, 79, 80, 81, 83, 89, 94, 95, 100, 101, 104, 109, 113, 114, 114, 122, 125, 126, 127, 131, 131, 132, 133, 145, 146, 158, 163, 164, 168, 172, 176, 179, 182, 183, 191, 197, 207, 212, 217, 225, 229, 230, 234, 235, 240, 246]}, "(0, ζ, 0)": {"ζ = 0": [0, 0, 0, 54, 65, 67, 69, 71, 73, 80, 80, 82, 85, 90, 96, 97, 100, 102, 106, 108, 111, 115, 116, 116, 116, 121, 123, 130, 135, 136, 139, 146, 153, 159, 162, 162, 167, 169, 179, 186, 187, 188, 190, 191, 202, 209, 216, 224, 230, 233, 234, 235, 243, 253], "ζ = 1/2*": [33, 38, 53, 55, 64, 69, 73, 74, 77, 77, 80, 86, 89, 92, 95, 96, 98, 103, 103, 107, 109, 113, 115, 116, 119, 121, 124, 125, 127, 131, 133, 134, 152, 156, 162, 163, 168, 175, 181, 185, 186, 188, 190, 194, 205, 210, 222, 225, 227, 231, 233, 239, 240, 251], "ζ = 1": [43, 48, 51, 53, 63, 64, 66, 70, 74, 79, 80, 81, 83, 89, 94, 95, 100, 101, 104, 109, 113, 114, 114, 122, 125, 126, 127, 131, 131, 132, 133, 145, 146, 158, 163, 164, 168, 172, 176, 179, 182, 183, 191, 197, 207, 212, 217, 225, 229, 230, 234, 235, 240, 246]}, "(0, 0, ζ)": {"ζ = 0": [0, 0, 0, 54, 65, 69, 71, 72, 76, 80, 80, 82, 85, 89, 96, 97, 100, 102, 106, 108, 115, 115, 116, 116, 121, 122, 127, 130, 134, 136, 139, 146, 150, 158, 159, 166, 167, 169, 175, 179, 187, 190, 190, 191, 203, 208, 217, 221, 224, 230, 235, 235, 243, 251], "ζ = 1/4*": [26, 27, 46, 58, 60, 66, 67, 68, 74, 76, 80, 81, 86, 92, 98, 99, 100, 101, 107, 109, 111, 112, 115, 117, 121, 121, 128, 129, 132, 133, 143, 148, 151, 158, 163, 163, 169, 170, 177, 181, 185, 186, 190, 192, 205, 209, 216, 218, 228, 231, 236, 236, 243, 250], "ζ = 1/2": [49, 49, 50, 50, 55, 55, 72, 72, 75, 75, 81, 81, 96, 96, 96, 96, 103, 103, 106, 106, 110, 110, 117, 117, 117, 117, 127, 127, 129, 129, 147, 147, 158, 158, 163, 163, 169, 169, 180, 180, 182, 182, 193, 193, 208, 208, 215, 215, 233, 233, 235, 235, 246, 246]}}, "density_of_states": {"bin_width_cm-1": 20, "percent_of_modes": [0, 1, 6, 12, 11, 14, 12, 6, 8, 10, 5, 10, 3]}, "mean_frequency_cm-1": 138, "mean_frequency_by_element_cm-1": {"Sr": 107, "Ga": 159, "As": 149}, "debye_temperature_of_the_mean_frequency_K": 264, "widest_gap_cm-1": 0, "zero_point_energy_meV_per_atom": 25.6, "vibrational_free_energy_meV_per_atom": {"50 K": 25, "100 K": 20, "200 K": -3, "298 K": -38, "600 K": -187, "1000 K": -445}, "vibrational_entropy_J_per_K_mol_atoms": {"50 K": 4.9, "100 K": 14.5, "200 K": 28.9, "298 K": 38.2, "600 K": 55.3, "1000 K": 67.9}, "isochoric_heat_capacity_J_per_K_mol_atoms": {"50 K": 9.5, "100 K": 17.9, "200 K": 22.7, "298 K": 23.9, "600 K": 24.7, "1000 K": 24.8}, "isochoric_specific_heat_at_298_K_J_per_g_K": 0.307, "mean_on_site_force_constant_N_per_m": {"Sr": 68, "Ga": 121, "As": 113}, "rms_displacement_along_one_axis_at_298_K_Å": {"Sr": 0.11, "Ga": 0.096, "As": 0.095}, "rms_displacement_along_one_axis_at_0_K_Å": {"Sr": 0.046, "Ga": 0.044, "As": 0.043}, "rms_displacement_by_axis_at_298_K_Å": {"Sr": {"a": 0.105, "b": 0.098, "c": 0.127}, "Ga": {"a": 0.097, "b": 0.092, "c": 0.098}, "As": {"a": 0.094, "b": 0.086, "c": 0.105}}}, "structure": {"cell": {"a": 13.494, "b": 10.486, "c": 6.786, "beta": 90.34}, "sites": [["Sr", "4e", 0, 0.1003, 0.25], ["Sr", "8f", 0.1231, 0.3727, 0.9656], ["Ga", "8f", 0.2037, 0.1206, 0.583], ["As", "8f", 0.1169, 0.3249, 0.477], ["As", "8f", 0.1563, 0.0848, 0.9282]], "relaxed_in": "r²SCAN+rVV10", "starting_structure": "a calculated one from the Materials Project"}, "ground_state": {"method": "r²SCAN+rVV10", "program": "dft", "energy_above_hull_meV_per_atom": 0, "magnetic_order": "none"}, "notes_on_the_results": {"notes": ["The zone's boundary is listed only where a wave doubles the cell. The softest mode there has 47% of its kinetic energy on As, 28% on Sr and 24% on Ga, and moves the atoms mostly along c.", "The spectrum has no gap wider than 6 cm⁻¹.", "The remaining notes are on the crystal's structure and ground state.", "At its size, the gap in r²SCAN+rVV10 is typically 20 to 40% too narrow, by our tests, and can be under half the real one."]}, "run_times": {"this_property": ["r²SCAN+rVV10 single point, 125 runs: from 15 s (18 atoms, 64 k-points) to 1.9 min (36 atoms, 32 k-points) on 16 vCPUs, summing to 1.8 h.", "r²SCAN DFPT permittivity and Born charges with their ground state (18 atoms, 50 k-points, further k-points of its own for the field's response): 2.5 min on 16 vCPUs (AMD EPYC).", "phonopy, phonon spectrum and thermal properties from given force constants (18 atoms): 4 s on 4 vCPUs (AMD EPYC).", "phonopy, phonon density of states from given force constants (18 atoms): 2 s on 4 vCPUs (AMD EPYC).", "phonopy, phonon dispersion from given force constants (18 atoms): 2 s on 4 vCPUs (AMD EPYC).", "Together these used 29 vCPU-hours."]}}